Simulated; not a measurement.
{"formula": "RaSc2F8", "space_group": "C2", "property": "relaxed structure and formation energy", "method": {"name": "r²SCAN", "program": "dft", "known_error": "On oxides and halides in our tests, it missed measured formation enthalpies by 0.07 eV per atom and volumes by 1% on average."}, "notes": ["A learned potential took the relaxation's first steps, and DFT finished it. No distortion of lower symmetry was looked for, except any that an order of spins or orbitals brings, so the crystal may be unstable against one.", "The values with spin–orbit coupling rest on a further run, with no atom moved. All the others leave it out.", "The hull is built from a list of measured and predicted phases of these elements, in the same method. Most of those were relaxed by a learned potential and then loosely by DFT, which in a few left the potential's cell as it was.", "In our tests the cohesive energies of 22 transition metals missed by 0.4 eV per atom on average, and a compound carries its elements' errors in proportion.", "A label such as F1 counts that element's sites, in the structure's order.", "The formation energy is relative to bcc Ra, hcp Sc (ferromagnetic in r²SCAN, unlike the real metal; the moments lower that metal by about 40 meV per Sc atom) and F₂ molecules.", "Nearly all the compounds of Ra from which the hull is built are copies of like elements' compounds, so a missing competing phase is likelier than usual.", "Radium has no stable isotope, so this crystal is radioactive.", "The gap of a halide in r²SCAN is typically 25 to 35% too narrow, by our tests."], "values": {"formation_energy_eV_per_atom": -4.23, "energy_above_hull_meV_per_atom": 0, "cohesive_energy_eV_per_atom": 5.73, "band_gap_eV": 7.11, "gap_is_direct": true, "least_direct_gap_eV": 7.11, "density_g_per_cm3": 4.56, "volume_Å3_per_atom": 15.48, "magnetic_order": "none", "formation_energy_with_spin_orbit_eV_per_atom": -4.228, "band_gap_with_spin_orbit_eV": 7.09, "least_direct_gap_with_spin_orbit_eV": 7.09, "dimensions_of_bonding": 3, "is_polar": true, "nearest_neighbours_Å": {"Sc–F": 1.96, "Ra–F": 2.75}, "neighbours": {"Ra": "10 F at 2.75 to 3.02 Å", "Sc": "6 F at 1.96 to 2.07 Å [ScF₆ octahedron, angles 85 to 99°]", "F1": "1 Sc at 1.97 Å and 2 Ra at 2.75 and 2.99 Å", "F2": "1 Sc at 1.96 Å and 2 Ra at 2.75 and 3.02 Å", "F3": "2 Sc at 2.00 and 2.07 Å (136° apart)", "F4": "2 Sc at 2.07 Å (139° apart) and 1 Ra at 2.93 Å"}, "shortest_distances_of_other_pairs_Å": {"Ra–Sc": 3.75, "Sc–Sc": 3.77}, "lowest_mixture_of_other_formulas": [{"formula": "RaScF5", "space_group": "Cmcm", "share_of_atoms": 0.636, "formation_energy_eV_per_atom": -4.189, "structure_is_by_analogy": true}, {"formula": "ScF3", "space_group": "Pm-3m", "share_of_atoms": 0.364, "formation_energy_eV_per_atom": -4.256, "structure_is_from": "the Materials Project"}], "energy_above_that_mixture_meV_per_atom": -16}, "structure": {"cell": {"a": 14.378, "b": 4.867, "c": 4.936, "beta": 99.56}, "sites": [["Ra", "2a", 0, 0, 0], ["Sc", "4c", 0.1932, 0.6405, 0.7146], ["F", "4c", 0.0884, 0.4714, 0.8671], ["F", "4c", 0.0985, 0.8884, 0.5155], ["F", "4c", 0.2014, 0.3708, 0.4127], ["F", "4c", 0.2037, 0.9181, 0.0371]], "relaxed_in": "r²SCAN", "before_relaxation": {"source": "a guess, made by putting other elements into another crystal's structure, with its cell estimated from like compounds, by learned potentials and a fit to DFT's volumes", "space_group": "C2", "cell": {"a": 14.249, "b": 4.859, "c": 4.967, "beta": 100.57}, "sites": [["Ra", "2a", 0, 0, 0], ["Sc", "4c", 0.1934, 0.6309, 0.709], ["F", "4c", 0.0843, 0.4637, 0.846], ["F", "4c", 0.0992, 0.8929, 0.5204], ["F", "4c", 0.2001, 0.3675, 0.4033], ["F", "4c", 0.206, 0.8949, 0.0431]]}}, "notes_on_the_results": {"notes": ["Through its 10 F, Ra shares faces with 2 Sc, edges with 4 Ra, and corners with 6 Sc. Through its 6 F, Sc shares a face with 1 Ra, and corners with 3 Ra and 4 Sc (Sc–F–Sc 136 to 139°).", "Another structure of this formula, one built by analogy with a form of BaY₂F₈, in space group C2/m, lies 12 meV per atom above the crystal.", "The relaxed crystal is itself among the listed phases, one built by analogy with a form of BaSc₂F₈.", "No moments survive from a start with parallel spins.", "The band gap is direct, at a point near k = (0.21, 0, 0.33). The valence bands are as high at the zone-boundary point k = (0, 0, 0.5), to within 0.01 eV. The conduction bands are as low at a point near k = (0.72, 0, −0.31), to within 0.01 eV. Here k is in the reciprocal axes of the conventional cell."]}, "run_times": {"relaxation_and_ground_state": ["The learned potential PET-MAD, first guess at the structure, which DFT may not use (11 atoms): 14 s on 4 vCPUs (Intel Xeon).", "r²SCAN single point, 3 runs (11 atoms): from 22 s (48 k-points) to 63 s (60 k-points, spin-polarised) on 4 vCPUs (Intel Xeon), summing to 2.3 min.", "r²SCAN relaxation (11 atoms, 60 k-points, 8 steps): 95 s on 4 vCPUs (Intel Xeon).", "r²SCAN single point with band energies (11 atoms, 60 k-points, bands at 124 k-points): 18 s on 16 vCPUs (Intel Xeon).", "r²SCAN single point with band energies, 2 runs (11 atoms, 60 k-points): 31 s (bands at 11 k-points) and 36 s (bands at 39 k-points) on 4 vCPUs (Intel Xeon).", "r²SCAN+SOC single point with band energies (11 atoms, 48 k-points, bands at 15 k-points): 22 s on 16 vCPUs (Intel Xeon).", "Together these used 32 vCPU-minutes."]}}